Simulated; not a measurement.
{"formula": "BaCu4Al8", "space_group": "I4/mmm", "property": "optical response and colour of a metal", "method": {"name": "r²SCAN", "program": "dft", "known_error": "In our tests on 21 metals, its reflectance near 633 nm missed the measured one by 4 percentage points in the median, but by 19 to 28 in copper, TiN and AuAl₂, and in an earlier test by 38 in VN."}, "notes": ["The spectrum is that of independent particles, without local fields or spin–orbit coupling. The free electrons' damping isn't calculated, but taken as 0.1 eV. The transitions between bands are smeared by 0.1 eV, and their lifetimes, which would smooth peaks and dips, are left out.", "A reflectance is a flat surface's at normal incidence, and the colour is that of its mirror reflection in daylight. They and ε are means over polarisations. The film is free-standing and has that mean ε, and the sunlight is AM1.5G. The sphere is far smaller than the wavelength, and a value for a range is a mean over photon energy.", "r²SCAN puts the filled d bands of Cu too high, so any transitions from them begin too low, in a true metal by some tenths of an eV.", "The lowest plasmon is taken as the first energy at which ε₁ rises through zero with an ε₂ under 2, or under 5 if that zero is sharp. The strongest peak of energy loss can lie far higher. Over 8 eV ε₁ often grazes zero, so the plasmon can be many eV wide, and another zero could have counted. Its energy hasn't been tested against measurement."], "values": {"unscreened_plasma_energy_of_free_electrons_eV": 4.64, "polarisation_of_plasmon_and_onset": "none, as they are those of the mean ε", "lowest_plasmon_eV": 14.31, "interband_onset_eV": null, "reflectance_percent": {"450 nm": 71, "550 nm": 66, "633 nm": 65, "650 nm": 65}, "permittivity_at_633_nm": {"ε1": -5.2, "ε2": 36}, "interband_ε2": {"0.5 eV": 79, "0.75 eV": 56, "1 eV": 47, "1.25 eV": 43, "1.5 eV": 41, "2 eV": 35, "3 eV": 17, "5 eV": 5.9}, "plasmonic_quality_−ε1/ε2_at_633_nm": 0.14, "colour_CIELAB": {"L*": 85, "a*": 0, "b*": -4, "C*": 4}, "sunlight_absorbed_by_an_opaque_piece_percent": 32, "daylight_through_a_10_nm_film_percent": 11, "width_of_hyperbolic_range_eV": 0.0, "absorption_of_a_small_sphere_in_water_um2_per_um3": {"400 to 700 nm": 8.7, "700 to 1350 nm": 3.4}, "mean_interband_ε2_from_800_to_2500_nm": 51}, "structure": {"cell": {"a": 8.984, "c": 5.164}, "sites": [["Ba", "2a", 0, 0, 0], ["Cu", "8f", 0.25, 0.25, 0.25], ["Al", "8i", 0.3516, 0, 0], ["Al", "8j", 0.2725, 0.5, 0]], "relaxed_in": "r²SCAN", "starting_structure": "a calculated one, made by putting other elements into a structure from the Materials Project or the Crystallography Open Database and relaxing it with the learned potential PET-OMat"}, "ground_state": {"method": "r²SCAN", "program": "dft", "energy_above_hull_meV_per_atom": 61, "magnetic_order": "none"}, "notes_on_the_results": {"notes": ["The free electrons' plasma energy is 4.64 eV (4.6 across c and 4.7 along c). The mean ε₁ first rises through zero at 1.29 eV, but with an ε₂ of 44 that is too damped to count as a plasmon. The lowest zero that is sharp, or has little loss, is the plasmon at 14.31 eV.", "The mean ε₂ of the transitions between bands is already over 1 at 0.3 eV, the lowest energy that is looked at, so no onset is given. A clear window, in which it stays under 1 just above the plasmon, is looked for only where the plasmon lies under 5 eV.", "The absorption of a small sphere of it in water has no strong, clear peak between 0.5 and 5 eV, but rises to 74 μm² per μm³ by 5 eV. The sphere's plasmon needs ε₁ near −3.5 and a small ε₂.", "From 1.20 eV to 1.47 eV, ε₁ is negative for one polarisation and positive for another. But to count as hyperbolic it has to be larger in size than ε₂ in both, and no such range is 0.05 eV wide. Within that stretch it comes nearest at 1.36 eV, where ε is −2.0 + 43i across c and 4.7 + 43i along c."]}, "run_times": {"this_property": ["r²SCAN single point with independent-particle optics (13 atoms, 320 k-points, 80-point k-mesh for the optics, 124 bands, k·p interpolation between the k-points): 82 s on 4 vCPUs (AMD EPYC)."]}}